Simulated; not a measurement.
{"formula": "Sr2MnZrS5", "space_group": "Cmc2_1", "property": "piezoelectric response", "method": {"name": "r²SCAN, from the Berry phases and stresses of strained cells, the Born charges and the vibrations at Γ, at 0 K, with those charges from Berry phases, and with the electronic permittivity in PBEsol+U (U = 3.9 eV on Mn), in its magnetic order and averaged over that order's domains", "program": "dft", "known_error": "In our tests of r²SCAN on three crystals like wurtzite, d₃₃ was 2 to 20% from the measured one, and a soft crystal's coefficients, or those whose electrons' and atoms' parts largely cancel, can be much further off; none of those tests was on a magnet."}, "notes": ["The coefficients are the independent ones of one structural domain, in Voigt's notation, with x along a and y in the plane of a and b. e is for a held strain, and d for a free crystal. Both change sign in the inverted crystal.", "The remaining notes are on the crystal's structure and ground state.", "r²SCAN can choose the wrong magnetic order, or give one to a crystal that really has none."], "caution": "Some of these results are doubtful; see the notes after them.", "structure": {"cell": {"a": 3.927, "b": 17.093, "c": 12.513}, "sites": [["Sr", "4a", 0, 0.102, 0], ["Sr", "4a", 0, 0.127, 0.3634], ["Mn", "4a", 0, 0.4418, 0.2301], ["Zr", "4a", 0, 0.2127, 0.6528], ["S", "4a", 0, 0.062, 0.6238], ["S", "4a", 0, 0.2803, 0.014], ["S", "4a", 0, 0.3033, 0.2914], ["S", "4a", 0, 0.3581, 0.6743], ["S", "4a", 0, 0.501, 0.3972]], "relaxed_in": "r²SCAN", "starting_structure": "a calculated one from the Alexandria database"}, "values": {"largest_longitudinal_e_C_per_m2": 0.95, "largest_longitudinal_d_pC_per_N": 21.7, "largest_shear_d_pC_per_N": 18.4, "size_of_hydrostatic_d_pC_per_N": 16.9, "largest_longitudinal_g_mV_m_per_N": 118, "largest_thickness_coupling_k2_percent": 9.8, "largest_shear_thickness_coupling_k2_percent": 3.5, "largest_clamped_film_e31f_C_per_m2": 0.36, "largest_harvesting_figure_GPa": 0.8, "e_C_per_m2": {"e15": 0.29, "e24": 0.1, "e31": 0.27, "e32": 0.45, "e33": 0.95}, "d_pC_per_N": {"d15": 9.8, "d24": 3.8, "d31": -1.7, "d32": -3.1, "d33": 21.7}, "elastic_constants_GPa": {"C11": 112, "C12": 27.2, "C13": 25.4, "C22": 77.5, "C23": 33.8, "C33": 50.6, "C44": 26.8, "C55": 29.1, "C66": 31.3}}, "ground_state": {"method": "r²SCAN", "program": "dft", "energy_above_hull_meV_per_atom": 19, "magnetic_order": "antiferromagnetic"}, "notes_on_the_results": {"notes": ["Perturbation theory here doesn't take r²SCAN with spin, so the electronic permittivity, on which k² and g rest in part, is PBEsol+U's. HSE06 gave no electronic permittivity. One of its runs stopped before its end. So PBEsol stood in for HSE06, with a U of 3.9 eV on Mn. In our tests PBEsol+U's value was 8 to 34% above HSE06's in seven magnets, and 81% in one with a narrow gap, so it doesn't compare well with another crystal's in HSE06.", "The longitudinal e is largest in size along c, at +0.95 C/m². Of that, −0.07 comes from the electrons with the atoms held, and +1.02 from the atoms' shifts, to which the vibration at 46 cm⁻¹ (36% Sr, 32% S and 23% Zr, by kinetic energy) gives +0.65.", "A plate's most nearly longitudinal thickness vibration has a coupling k² of up to 9.8%, with the plate's normal along c. Along it, the static permittivity with the cell held is 18.6, and the stiffness against stretching is 51 GPa. A shear thickness vibration's k² is up to 3.5%, with the normal along (x, y, z) = (0.00, 0.50, 0.87). Its motion is along (x, y, z) = (0.00, 0.76, −0.65), with an e of 0.30 C/m² in size and a stiffness at zero field of 15.8 GPa. The static permittivity along that normal is 18.0.", "In a film that its substrate holds in the plane, the transverse coefficient e₃₁,f, which is the charge on its faces for a stretch in the plane, is up to 0.36 C/m² in size, with the film's normal along (x, y, z) = (0.00, 0.78, 0.63). With that normal, e₃₁,f is +0.36 C/m² for a stretch along (x, y, z) = (0.00, −0.63, 0.78), against 0.00 for one across that. Of the +0.36, +0.05 comes from the electrons with the atoms held, and +0.31 from the atoms' shifts, which follow the vibration at 46 cm⁻¹ (36% Sr, 32% S and 23% Zr, by kinetic energy). The harvesting figure e₃₁,f²/ε is up to 0.80 GPa, with the normal along (x, y, z) = (0.00, 0.78, 0.62), where e₃₁,f is 0.35 C/m² in size and the film's relative permittivity is 17.8.", "In size, the largest longitudinal d is 21.7 pC/N, along c. The largest voltage coefficient g of a plate with electrodes on its faces, which is d over the free crystal's permittivity, both along its normal, is 118 mV m/N, along c. The largest shear coefficient of any cut is 18.4 pC/N in size, with the field along (x, y, z) = (0.00, 0.60, 0.80), and the shear in a plane that contains the field. The hydrostatic coefficient, which is the polarisation that an equal pressure on all sides gives, is 16.9 pC/N in size. For a field along the polar axis, in whichever sense gives the larger result, the least of the three principal strain coefficients is −3.1 pC/N.", "For comparison, the crystal was relaxed again and calculated wholly in PBEsol, with a U of 3.9 eV on Mn. Its volume there is 3.7% smaller. Its gap on the k-mesh is then 0.95 eV. That gives a largest longitudinal e of 1.22 C/m² and d of 25.9 pC/N. That relaxation, and any run in PBEsol with phonons or Berry phases, count in this record's times, but not in its values.", "The remaining notes are on the crystal's structure and ground state.", "Without a U, the gap in r²SCAN of a compound with moments on an open d shell can be several times too narrow."]}, "run_times": {"this_property": ["r²SCAN finite-difference Γ-point phonons with their ground state (36 atoms, 36 k-points, spin-polarised): 38 min on 16 vCPUs (AMD EPYC).", "r²SCAN single point with Berry-phase polarisation, 64 runs (36 atoms, spin-polarised): from 33 s (60 k-points) to 2.9 min (75 k-points) on 16 vCPUs (AMD EPYC), summing to 2.0 h.", "HSE06 single point (36 atoms, 12 k-points, spin-polarised): 2.4 min on 16 vCPUs (AMD EPYC).", "HSE06 DFPT permittivity and Born charges with their ground state, unfinished (36 atoms, 12 k-points, spin-polarised): 10 h on 32 vCPUs (AMD EPYC).", "PBEsol+U single point (36 atoms, 12 k-points, spin-polarised): 43 s on 4 vCPUs (AMD EPYC).", "PBEsol+U single point, 3 runs (36 atoms, spin-polarised): from 38 s (48 k-points) to 47 s (64 k-points) on 16 vCPUs (AMD EPYC), summing to 2.1 min.", "PBEsol+U single point with band energies, 5 runs (36 atoms, spin-polarised): from 76 s (48 k-points, bands at 21 k-points) to 2.9 min (60 k-points, bands at 86 k-points) on 16 vCPUs (AMD EPYC), summing to 9.4 min.", "PBEsol+U DFPT permittivity and Born charges with their ground state (36 atoms, 36 k-points, further k-points of its own for the field's response, spin-polarised): 4.6 min on 16 vCPUs (AMD EPYC).", "PBEsol+U relaxation (36 atoms, 24 k-points, spin-polarised, 7 steps): 53 s on 16 vCPUs (AMD EPYC).", "PBEsol+U DFPT Γ-point phonons, permittivity and Born charges with their ground state (36 atoms, 36 k-points, further k-points of its own for the field's response, spin-polarised): 11 min on 32 vCPUs (AMD EPYC).", "PBEsol+U single point with Berry-phase polarisation, 9 runs (36 atoms, 60 k-points, spin-polarised): 62 s to 1.8 min each on 16 vCPUs (AMD EPYC), summing to 12 min.", "Together these used 376 vCPU-hours."]}}